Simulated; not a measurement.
{"formula": "Gd3MnI3", "space_group": "P2_1/m", "property": "relaxed structure and formation energy", "method": {"name": "r²SCAN+rVV10", "program": "our DFT code"}, "notes": ["A learned potential took the relaxation's first steps, and DFT finished it. No distortion of lower symmetry was looked for, except any that an order of spins or orbitals brings, so the crystal may be unstable against one.", "The values with spin–orbit coupling rest on a further run, with no atom moved and the spins started along c. All the others leave it out. In our tests on six compounds, our DFT code and VASP differed by 0.01 eV per atom on average in the coupling's effect on the formation energy.", "The hull is built from a list of measured and predicted phases of these elements, in the same method. Most of those were relaxed by a learned potential and then loosely by DFT, which in a few left the potential's cell as it was.", "In our tests the cohesive energies of 22 transition metals missed by 0.4 eV per atom on average, and a compound carries its elements' errors in proportion.", "The states at the Fermi level are averaged over about 0.1 eV.", "A label such as Gd1 counts that element's sites, in the structure's order.", "Our list of phases has no other structure of this formula, so none was compared.", "Without a U, r²SCAN+rVV10 can turn an insulating oxide or halide with moments into a metal.", "r²SCAN+rVV10 can give a metal moments that are too large, or that the real one lacks, and can choose the wrong order."], "caution": "Some of these results are doubtful; see the notes after them.", "structure": {"cell": {"a": 8.802, "b": 4.251, "c": 12.243, "beta": 95.32}, "sites": [["Gd", "2e", 0.0898, 0.25, 0.3198], ["Gd", "2e", 0.1648, 0.25, 0.857], ["Gd", "2e", 0.739, 0.25, 0.8949], ["Mn", "2e", 0.0293, 0.25, 0.0659], ["I", "2e", 0.1509, 0.25, 0.5993], ["I", "2e", 0.5578, 0.25, 0.1368], ["I", "2e", 0.6502, 0.25, 0.6341]], "relaxed_in": "r²SCAN+rVV10", "before_relaxation": {"source": "a calculated one from the Open Quantum Materials Database", "space_group": "P2_1/m", "cell": {"a": 9.043, "b": 4.095, "c": 12.434, "beta": 95.1}, "sites": [["Gd", "2e", 0.0902, 0.25, 0.3136], ["Gd", "2e", 0.1607, 0.25, 0.862], ["Gd", "2e", 0.7436, 0.25, 0.8967], ["Mn", "2e", 0.03, 0.25, 0.0672], ["I", "2e", 0.1458, 0.25, 0.603], ["I", "2e", 0.5594, 0.25, 0.1356], ["I", "2e", 0.6523, 0.25, 0.6374]]}}, "values": {"formation_energy_eV_per_atom": -1.027, "energy_above_hull_meV_per_atom": 0, "cohesive_energy_eV_per_atom": 3.98, "band_gap_eV": 0.0, "states_at_fermi_level_per_eV_per_atom": 0.29, "unenhanced_sommerfeld_coefficient_mJ_per_K2_per_mol_of_atoms": 0.69, "density_g_per_cm3": 6.61, "volume_Å3_per_atom": 32.58, "magnetic_order": "antiferromagnetic", "kind_of_order_is_decided_in_this_method": false, "net_moment_μB_per_formula_unit": 0.0, "formation_energy_with_spin_orbit_eV_per_atom": -1.017, "band_gap_with_spin_orbit_eV": 0.0, "states_at_fermi_level_with_spin_orbit_per_eV_per_atom": 0.29, "dimensions_of_bonding": 3, "is_polar": false, "nearest_neighbours_Å": {"Mn–Mn": 2.69, "Gd–Mn": 2.92, "Gd–I": 3.14}, "neighbours": {"Gd1": "1 Mn at 3.10 Å, 5 I (2 at 3.14, 2 at 3.22 and 1 at 3.41 Å) and 4 Gd (2 at 3.65 and 2 at 3.80 Å)", "Gd2": "3 Mn (1 at 2.92 and 2 at 2.94 Å), 3 I (1 at 3.15 and 2 at 3.23 Å) and 5 Gd (2 at 3.65, 2 at 3.74 and 1 at 3.82 Å)", "Gd3": "3 Mn (2 at 2.95 and 1 at 3.15 Å), 4 I (1 at 3.22, 2 at 3.36 and 1 at 3.49 Å) and 5 Gd (2 at 3.74, 2 at 3.80 and 1 at 3.82 Å)", "Mn": "2 Mn at 2.69 Å and 7 Gd at 2.92 to 3.15 Å", "I1": "4 Gd (1 at 3.15, 2 at 3.22 and 1 at 3.41 Å)", "I2": "5 Gd (2 at 3.23, 2 at 3.36 and 1 at 3.49 Å)", "I3": "3 Gd (2 at 3.14 and 1 at 3.22 Å)"}, "lowest_mixture_of_other_formulas": [{"formula": "GdI2", "space_group": "R3m", "share_of_atoms": 0.643, "formation_energy_eV_per_atom": -1.533, "structure_is_from": "Alexandria"}, {"formula": "Gd6Mn23", "space_group": "Fm-3m", "share_of_atoms": 0.18, "formation_energy_eV_per_atom": -0.084, "structure_is_from": "the Materials Project"}, {"formula": "Gd", "share_of_atoms": 0.177}], "energy_above_that_mixture_meV_per_atom": -27}, "notes_on_the_results": {"notes": ["Through its 5 I, Gd1 shares edges with 4 Gd, and corners with 5 Gd (Gd–I–Gd 70 to 173°). Through its 3 I, Gd2 shares an edge with 1 Gd, and corners with 9 Gd (Gd–I–Gd 67 to 174°). Through its 4 I, Gd3 shares edges with 3 Gd, and corners with 8 Gd (Gd–I–Gd 67 to 174°). That count leaves out Mn.", "The formation energy is relative to ferromagnetic hcp Gd, antiferromagnetic δ-Mn (lower in r²SCAN+rVV10 than its usual form) and solid I₂.", "The magnetic order is undecided, since the lowest states are too close to rank with confidence.", "It has no gap, as the valence and conduction bands overlap, by at least 0.35 eV.", "With spin–orbit coupling it has no gap, as the valence and conduction bands overlap by at least 0.33 eV. Without it there is none, as they overlap by at least 0.35 eV. The two overlaps come from different k-points, so a change in them needn't all be the coupling's."], "on_the_method": {"known_error": "On compounds with a large volume per atom in our tests, it missed measured formation enthalpies by 0.06 eV per atom and volumes by 1.7% on average. Its competing phases and elements may have used any of our builds. Put on one zero, their energies agreed within 0.13 meV per atom in nine of ten, but about one magnetic run in fifty ended in another state."}}, "run_times": {"relaxation_and_ground_state": ["Our DFT code, r²SCAN+rVV10 single point (14 atoms, 24 k-points, spin-polarised): 77 s on 4 vCPUs (AMD EPYC).", "Our DFT code, r²SCAN+rVV10 single point, 67 runs (spin-polarised): from 20 s to 2.0 min (both of those: 14 atoms, 120 k-points, light settings) on 16 vCPUs (AMD EPYC), summing to 44 min.", "Our DFT code, r²SCAN+rVV10 relaxation, 4 runs (spin-polarised): from 57 s (14 atoms, 84 k-points, 6 steps) to 2.6 min (28 atoms, 48 k-points, 8 steps) on 16 vCPUs (AMD EPYC), summing to 7.0 min.", "Our DFT code, r²SCAN+rVV10 single point with band energies, 3 runs (28 atoms, 96 k-points, spin-polarised): from 86 s (bands at 16 k-points) to 3.9 min (bands at 108 k-points) on 16 vCPUs (AMD EPYC), summing to 7.4 min.", "Our DFT code, r²SCAN+rVV10 single point with density of states (28 atoms, 24 k-points, 192-point k-mesh for the density of states, spin-polarised): 91 s on 16 vCPUs (AMD EPYC).", "Our DFT code, r²SCAN+rVV10+SOC single point with density of states (28 atoms, 24 k-points, 192-point k-mesh for the density of states): 7.1 min on 16 vCPUs (AMD EPYC).", "Our DFT code, r²SCAN+rVV10+SOC single point with band energies (28 atoms, 24 k-points, bands at 14 k-points): 3.8 min on 16 vCPUs (AMD EPYC).", "Together these used 19 vCPU-hours."]}}